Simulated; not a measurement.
{"formula": "Ca2CrVO6", "space_group": "P2_1/c", "property": "magnetocrystalline anisotropy and orbital moments", "method": {"name": "r²SCAN with spin–orbit coupling, in the projected form, by second variation, without the spins' canting", "program": "dft", "known_error": "On insulators with first-row d³ or high-spin d⁵ ions in our tests, it missed the measured anisotropy by up to 0.35 meV per magnetic atom. On eight of those in the DFT code, second variation missed by up to 0.13 meV, which was half of that crystal's measured value, and gave the wrong sign for one with a tiny anisotropy. r²SCAN has no unique form for spins that can tilt. On 60 random magnets with small cells, in the DFT code but with older PAW data and coarser k-meshes, the spin–orbit part in its multicollinear form, which we trust less, differed from the projected form's by a median of 21%, and had the other sign for 6."}, "notes": ["These values belong to the calculated collinear order, which may well not be the real one, and another order would have others.", "The anisotropy is for 0 K, and includes the dipolar energy. We haven't tested the orbital moments against measurements.", "The remaining notes are on the crystal's structure and ground state.", "In our tests on oxides, the gap in r²SCAN with a U missed measured ones by 0.5 eV on average, and was about as often too wide as too narrow.", "r²SCAN+U can choose the wrong magnetic order, or give one to a crystal that really has none."], "caution": "Some of these results are doubtful; see the notes after them.", "structure": {"cell": {"a": 5.29, "b": 5.354, "c": 9.18, "beta": 125.14}, "sites": [["Ca", "4e", 0.2569, 0.0397, 0.7495], ["Cr", "2a", 0, 0, 0], ["V", "2d", 0.5, 0, 0.5], ["O", "4e", 0.1872, 0.014, 0.2559], ["O", "4e", 0.2522, 0.7057, 0.0352], ["O", "4e", 0.332, 0.2174, 0.0364]], "relaxed_in": "r²SCAN+U (U = 1 eV on Cr and 1 eV on V)", "starting_structure": "a calculated one from the Alexandria database"}, "values": {"anisotropy_constant_MJ_per_m3": 0.0011, "anisotropy_energy_meV_per_magnetic_atom": 0.0007, "easy_axis": "[1 0 −0.23]", "hard_axis": "[1 0 0.73]", "direction_is_clear_of_the_known_error": false, "orbital_moments_μB": {"spins along [1 0 −0.23]": {"Cr": -0.024}, "spins along b": {"Cr": -0.024}}}, "ground_state": {"method": "r²SCAN+U", "program": "dft", "energy_above_hull_meV_per_atom": 41, "magnetic_order": "antiferromagnetic"}, "notes_on_the_results": {"notes": ["In the calculated order, spins are parallel out to 5.29 Å, and opposed in all of the Cr–Cr pairs at 5.32 Å and in none at 5.35 Å. The real crystal's pattern can be another.", "Spin–orbit coupling is added to the collinear state by second variation. In r²SCAN the spin moments within atomic spheres are Cr ±2.21, V ±0.05 μB. This calculation leaves out the U, so its moments and gap differ from the ground state's. Without spin–orbit coupling, and on a rough k-mesh, the gap is about 0.7 eV.", "The easiest direction comes out as [1 0 −0.23]. Spins along b cost 0.0007 meV per magnetic atom more, and along [1 0 0.73], the hardest, 0.0146. The barrier between the first two is K = 0.0011 MJ/m³. K is less than semilocal functionals usually miss by in an insulator, so which direction is easier isn't settled.", "In meV per magnetic atom, the energy along b less that along [1 0 −0.23] is made of +0.0015 from spin–orbit coupling in second variation and −0.0008 from the dipolar fields between the atoms (without a sample's shape). Half the change in each element's spin–orbit energy is Ca +0.0001, Cr +0.0008, V +0.0006, O +0.0001. That splits what two elements cause together equally between them, and would add up to the first part if second order were exact.", "Orbital moments are means over a site's atoms, projected on orthogonalised (Löwdin) atomic orbitals, in second variation, and positive where parallel to the atom's spin.", "The dipolar part is summed over the spin density of the run without spin–orbit coupling. It leaves out each atom's field on itself, taking an atom to be all the points that lie nearest to it. With touching spheres as the atoms, it would be −0.0010 meV per magnetic atom, in place of −0.0008.", "In its projected form, r²SCAN sees the spin density only along the direction that is being tested, so a tilt of the spins away from that direction has no exchange field. Symmetry lets the spins cant when they lie along some of these directions. The projected form leaves out the energy of that canting, which can exceed the whole anisotropy, and reverse its sign. Second variation in the multicollinear form, which includes canting but can also give an ion a false anisotropy, above all one of spin ½, would make the whole energy along b less that along [1 0 −0.23] +0.0021 meV per magnetic atom, in place of +0.0007.", "The finest k-mesh has 640 points, with a smearing of 0.05 eV. The directions are compared by their free energies at that smearing. The PAW data and the cutoff, of 594 eV, are the defaults of the DFT code."]}, "run_times": {"this_property": ["r²SCAN single point (20 atoms, 80 k-points, spin-polarised): 58 s on 4 vCPUs (Intel Xeon).", "NumPy and SciPy, dipolar sum over the spin density: 17 s on 4 vCPUs (Intel Xeon).", "r²SCAN single point with force-theorem magnetic anisotropy, continued from the converged state, 3 runs (20 atoms, 80 k-points, spin-polarised): from 2.7 min to 13 min (640-point k-mesh for the non-self-consistent bands) on 4 vCPUs (Intel Xeon), summing to 26 min.", "Together these used 1.8 vCPU-hours."]}}